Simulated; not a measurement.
{"film": "amorphous In–Ga–Zn oxide (In:Ga:Zn = 2:3:1)", "defect": "one H in an oxygen vacancy", "method": "Plane-wave PAW DFT in VASP 6.6.1, with the potentials In_d, Ga_d_GW, Zn, O and H, at 450 eV, in a periodic amorphous cell of about 72 metal atoms, made self-consistent at the one k-point (¼, ¼, ¼). Each run begins with a rough one in PBEsol, which in a charged cell gives a BRMIX warning, as it starts from neutral atoms. Every run is a single point at a structure that r²SCAN relaxed in our DFT code, in a cell that a learned potential had quenched. A defect's structure is a minimum from a search about one site. It needn't be the lowest there, nor its charge the stable one. The cell has one defect for about 100 O, and a uniform background cancels any charge. Its O are matched to the perfect film's by the least movement, which also names any vacant site, and a distance from the defect is from the nearest of that site and its H. r²SCAN and LAK are meta-GGAs, and HSE06 is a screened hybrid. A shift is a core electron's binding energy, as XPS sees it, less its element's mean in the perfect cell. An initial-state shift has no hole, and is that of the depth of r²SCAN's 1s level, for the metals too. A shift with the hole comes from the cost in total energy of taking an electron from one atom's O 1s, In 3d, Ga 2p or Zn 2p shell and out of the cell, while the valence electrons relax, without spin, and the atoms and the other core electrons are held. That cost less the 1s level's depth is set against its mean over eight O, or two atoms of that metal, drawn at random from the perfect cell, and the difference is added to the initial-state shift. A defect's cell is aligned with the perfect one on the levels of the half of the atoms that lie furthest from the defect. The atoms described are any hydroxyl's O, the nearest metal to any H on metal and, where electrons are trapped, the nearby metal or pair of metals whose spheres gain most s electrons in r²SCAN. Beside an H, those must also match the metals that hold the electrons in our DFT code. If that leaves no O or no metal, the most changed one is added, which is that within 4 Å whose 1s level the defect moves most, up or down. In, Ga and Zn count as bonded to O within 2.65, 2.35 and 2.5 Å, and to H within 2.45, 2.2 and 2.25, and H to O within 1.3.", "film's_making": "The film is modelled by 8 cubic, periodic and stoichiometric cells of 174 atoms, with no surface and no hydrogen of their own. A learned potential cooled each from a melt, at 10 K/ps from 1,900 to 700 K, at no pressure. r²SCAN relaxed the cells to zero pressure, though a cube keeps a shear stress of about 1 GPa, and aged them: it put a vacancy (neutral, and +2) or a proton at each O, or a hydride beside each metal atom, relaxed, undid that and relaxed again, and kept any form that was over 0.04 eV lower with no O–O or metal–metal bond. A wider search can still find lower ones. A sputtered or ALD film isn't made so, and its structure may differ.", "known_errors": "An initial-state shift can have the wrong sign beside a defect: in our first 450 or so defects, r²SCAN's hole added 0.4 to 1.0 eV at a hydroxyl, and took 0.3 to 1.0 eV from a metal with trapped electrons, 0.2 ± 0.1 from a hydride's metal and 0.1 ± 0.2 from an O beside a vacancy. Beside a charged defect that was alone, with no free carriers, the shifts would be roughly 0.2 eV higher for each positive charge and lower for each negative one, which can be 100% of them, and that isn't added. The few drawn atoms leave the zero of the shifts with a hole unsure by about 0.04 eV, or 8% of a shift of 0.5 eV. In five defects' cells, a cutoff of 600 eV or four k-points moved r²SCAN's shifts by at most 0.01 eV, or 2% of their mean size. Between gases, such shifts were within about 5% of those of PySCF with all electrons, though each metal had only two or three gases. No larger cell was tried, and no second code has repeated a film.", "lab_check": "Against hydroxyls' measured O 1s shifts in eight crystalline hydroxides and oxyhydroxides, r²SCAN's were 14% (0.16 eV) off on average, mostly too small, which passes our bar of 25%. LAK's and HSE06's were 12% off. In amorphous InGaZnO₄, ZnGa₂O₄ and ZnAl₂O₄, seven separations of O 1s from a metal's line, less the same in that metal's own oxide, were 92% (0.23 eV) off in r²SCAN, which misses that bar, though the sources themselves scatter by 0.1 to 0.3 eV. The shifts of metal–metal bonds in GaSe and InSe had the right sign and were 33% too small, but are too few for a test. No shift at a vacancy or a hydride was checked.", "series": "XPS shifts: single H atoms in oxygen vacancies in amorphous In–Ga–Zn oxide (In:Ga:Zn = 2:3:1)", "cell": {"name": "cell 7, site 93", "atoms_with_no_defect": "In24 Ga36 Zn12 O102", "side_Å": 12.98, "film's_density_g/cm³": 5.81}, "charge": "+1", "hydrogen_is": "H on metal", "metals_about_the_vacant_site_in_the_perfect_film": "In3", "atoms_within_4_Å_of_the_defect_or_described_below,_by_their_numbers_in_this_cell,_xyz_in_Å": "the vacant site: 0.00 -0.06 0.06; H 173: 0.00 0.00 0.00; In 0: 0.75 -1.49 -1.07; In 3: -2.05 -0.03 -0.57; In 10: 1.82 1.56 0.02; O 128: -1.03 -1.06 -2.13; O 142: 2.30 0.18 -1.41; O 146: -2.32 -1.28 1.02; O 166: 0.20 -1.71 2.55; O 118: -2.29 1.94 0.07; O 165: 2.18 1.04 1.91; O 150: -0.41 -3.12 -0.01; Ga 58: -1.15 -2.55 1.58; O 141: 0.50 3.06 -0.50; Zn 69: 1.09 -0.05 3.13; O 102: 2.46 -2.27 -0.11; O 81: 0.47 1.47 -3.07; Ga 56: -1.35 3.19 -0.82; O 169: -1.75 1.69 2.98", "atoms": [{"line": "O 1s of atom 128", "is": "the most changed O within 4 Å", "neighbours_(and_how_many_O_each_metal_has)": "Ga at 1.83 Å (4 O), In at 2.11 Å (5 O), In at 2.13 Å (4 O)", "from_the_defect_Å": 2.59, "in_the_perfect_film": "Ga at 1.81 Å (4 O), In at 2.11 Å (5 O), In at 2.18 Å (5 O)", "moved_from_there_Å": 0.2, "initial-state_shift_in_r²SCAN_eV": 0.03, "of_which_the_change_from_the_perfect_film_eV": 0.39, "shift_with_the_hole_eV": {"r²SCAN": 0.0, "LAK": -0.01, "HSE06": -0.01}}, {"line": "In 3d of atom 0", "is": "the nearest metal to an H on metal", "neighbours": "O at 2.11, 2.12, 2.17, 2.27 and 2.30 Å; H at 1.98 Å; nearest metal In at 3.18 Å", "from_the_defect_Å": 1.97, "in_the_perfect_film": "O at 2.08, 2.11, 2.13, 2.15 and 2.18 Å; nearest metal In at 3.18 Å", "moved_from_there_Å": 0.24, "initial-state_shift_in_r²SCAN_eV": 0.13, "of_which_the_change_from_the_perfect_film_eV": 0.42, "shift_with_the_hole_eV": {"r²SCAN": 0.01, "LAK": -0.01, "HSE06": 0.0}}], "other_atoms_within_4_Å": {"columns": "the atom (and its neighbours), its distance from the defect in Å, its initial-state shift in r²SCAN, and the change in that from the perfect film, in eV", "rows": ["In 3 (4 O and 1 H, was 5 O) 2.13 0.15 0.51", "In 10 (4 O and 1 H, was 4 O) 2.40 0.45 0.72", "O 142 (In2Ga, was InGaZn) 2.71 0.11 0.24", "O 146 (InGaZn) 2.79 -0.42 0.23", "O 166 (Ga2Zn) 2.99 -0.52 -0.01", "O 118 (In2Ga) 3.00 0.18 0.18", "O 165 (In2Zn) 3.06 -0.23 0.19", "O 150 (InGa2) 3.09 -0.12 0.02", "Ga 58 (4 O) 3.14 -0.65 0.02", "O 141 (InGa2, was In2Ga2) 3.14 0.63 0.03", "Zn 69 (4 O) 3.25 0.23 0.02", "O 102 (In3Zn) 3.32 0.18 0.12", "O 81 (InGa2) 3.44 -0.51 -0.07", "Ga 56 (4 O) 3.56 -0.05 0.00", "O 169 (InGa2) 3.82 0.25 0.00"]}, "initial-state_shifts_in_r²SCAN_of_the_cell's_101_O": {"mean_change_from_the_perfect_film_of_the_11_within_4_Å_eV": 0.12, "greatest_eV": {"here": 0.76, "at_the_same_sites_in_the_perfect_film": 0.7}, "number_over_+0.8_eV": {"here": 0, "at_the_same_sites_in_the_perfect_film": 0}}, "rough_addition_to_the_shifts_beside_the_defect_if_it_were_alone,_with_no_background_or_free_carriers,_as_a_point_charge_in_the_film's_calculated_static_permittivity_eV": 0.2, "mean_seconds_for_one_hole_on_16_vCPUs,_with_the_last_two_starting_from_r²SCAN's_orbitals": {"the start in PBEsol": 309, "r²SCAN": 526, "LAK": 584, "HSE06": 3358}, "run_times": ["r²SCAN ground state, with core levels and field gradients, in VASP, 2 runs (174 atoms): 748 to 876 s each on 16 vCPUs (AMD EPYC, Intel Xeon).", "single points with a core hole in r²SCAN, then LAK, then HSE06, in VASP, 2 runs (174 atoms): 4,677 to 4,880 s each on 16 vCPUs (AMD EPYC).", "LAK ground state, with core levels and field gradients, in VASP (174 atoms): 527 s on 16 vCPUs (Intel Xeon).", "HSE06 ground state, with core levels and field gradients, in VASP (174 atoms): 4,113 s on 16 vCPUs (Intel Xeon)."]}